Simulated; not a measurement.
{"formula": "CaMg3Bi3", "space_group": "R-3", "property": "electric field gradients and quadrupole couplings", "method": {"name": "r²SCAN+rVV10", "program": "dft", "known_error": "In our tests on 74 crystals, 83 quadrupole couplings of various elements lay typically 10% from the measured ones, and within 25% four times in five, though small ones can be far off."}, "notes": ["The gradients are for atoms at rest. Vzz is the tensor's principal value of largest size. A coupling is the size of eQVzz/h, for the isotope's tabulated quadrupole moment Q (Stone, IAEA, INDC(NDS)-0833, 2021, and for Bi arXiv:2503.19488). The gradients are calculated with harder PAW data than usual, which can change the gradients at elements other than Bi by about a tenth.", "Spin–orbit coupling is left out, which can move the gradients at and beside Bi. In our tests it moved some heavy elements' by next to nothing, and Bi's in Bi₂Se₃ by over half."], "caution": "Some of these results are doubtful; see the notes after them.", "structure": {"cell": {"a": 8.201, "c": 22.404}, "sites": [["Ca", "6c", 0, 0, 0.1662], ["Mg", "18f", -0.0003, 0.336, 0.3773], ["Bi", "18f", -0.0008, 0.3268, 0.5772]], "relaxed_in": "r²SCAN+rVV10", "starting_structure": "a calculated one from the Alexandria database"}, "values": {"sites": {"Ca": {"Vzz_1e21_V_per_m2": 0.24, "asymmetry": 0.0, "isotope": "43Ca", "quadrupole_coupling_size_MHz": 0.237, "highest_NQR_line_MHz": 0.051}, "Mg": {"Vzz_1e21_V_per_m2": -0.3, "asymmetry": 0.54, "isotope": "25Mg", "quadrupole_coupling_size_MHz": 1.47, "highest_NQR_line_MHz": 0.419}, "Bi": {"Vzz_1e21_V_per_m2": 21.5, "asymmetry": 0.45, "Vzz_axis": "at 87° to its shortest bond (to Mg)", "isotope": "209Bi", "quadrupole_coupling_size_MHz": 219, "highest_NQR_line_MHz": 35.9}}}, "ground_state": {"method": "r²SCAN+rVV10", "program": "dft", "energy_above_hull_meV_per_atom": 107, "magnetic_order": "none"}, "notes_on_the_results": {"notes": ["By Löwdin's projections, Bi's p orbital along the axis of Vzz holds 1.43 electrons, and the two across it 1.52 each on average. These counts move charge from anions to cations, so they compare only between sites with like neighbours, and to about 0.03 electron. In our tests an imbalance of under 0.2 electron followed the gradient poorly.", "At Ca and Mg, a coarser mesh of k-points may change the gradient by up to a quarter, or by 0.04 × 10²¹ V/m² where it is small.", "The remaining notes are on the crystal's structure and ground state.", "Spin–orbit coupling takes the ground state's density of states at the Fermi level from 0.49 to 0.32 per eV per atom."]}, "run_times": {"this_property": ["r²SCAN+rVV10 single point with electric field gradients, 2 runs (14 atoms, 800 eV cutoff): 27 s (6×6×6 k-mesh) and 86 s (448 k-points) on 16 vCPUs.", "r²SCAN+rVV10 single point (14 atoms, 6×6×6 k-mesh): 15 s on 16 vCPUs (AMD EPYC).", "Together these used 34 vCPU-minutes."]}}